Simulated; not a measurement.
{"formula": "La4GaAl", "space_group": "C2/m", "property": "plasma frequency and Fermi velocity", "method": {"name": "r²SCAN", "program": "The DFT code and BoltzTraP2 26.3.1", "known_error": "In our tests on 28 metals, its plasma frequencies missed the measured ones by 13% in the median and were mostly too high, most of all in the magnets Fe and FeSn, at 1.7 and 2.6 times the measured."}, "notes": ["BoltzTraP2 interpolated the bands from 2354 irreducible k-points. The sums over the Fermi surface are at 300 K, without spin–orbit coupling, averaged over magnetic domains. The plasma frequency is Drude's, unscreened. All electrons are taken to have one mean free path λ, which isn't calculated. Correlations that make electrons heavier are left out.", "These are the figures of the magnetic order that is given, and can change much with that order."], "caution": "The crystal's structure or ground state is in some doubt; see the notes after the results.", "structure": {"cell": {"a": 11.626, "b": 3.779, "c": 8.738, "beta": 112.16}, "sites": [["La", "4i", 0.3508, 0, 0.6797], ["La", "4i", 0.3556, 0, 0.1738], ["Ga", "2a", 0, 0, 0], ["Al", "2c", 0, 0, 0.5]], "relaxed_in": "r²SCAN", "starting_structure": "a calculated one from the Alexandria database"}, "values": {"plasma_frequency_eV": 2.97, "rms_fermi_velocity_1e5_m_per_s": 3.73, "resistivity_times_mean_free_path_1e-16_ohm_m2": 22.9, "lowest_plasma_frequency_eV": 2.04, "highest_plasma_frequency_eV": 4.05, "resistivity_times_mean_free_path_along_best_axis_1e-16_ohm_m2": 13.3, "resistivity_times_mean_free_path_along_worst_axis_1e-16_ohm_m2": 41.5}, "ground_state": {"method": "r²SCAN", "program": "dft", "energy_above_hull_meV_per_atom": 59, "magnetic_order": "antiferromagnetic"}, "notes_on_the_results": {"notes": ["The plasma frequency is 4.05 eV along b, 2.42 at 13° from c and 2.04 at 13° from the normal to the bc plane, with a root mean square of 2.97. On their own k-mesh, these sums have 0.72 states per eV and atom at the Fermi level.", "The resistivity times λ is 13.3 × 10⁻¹⁶ Ω m² along b, 31.4 at 17° from c and 41.5 at 17° from the normal to the bc plane, with a harmonic mean of 22.9.", "The remaining notes are on the crystal's structure and ground state.", "Only some starts reach its moments, and DFT often gives such a metal moments that the real one lacks, so this one's may not be real.", "In its magnetic order, a distortion strains the crystal by up to 0.4%, which is averaged out in the structure that is given."]}, "run_times": {"this_property": ["r²SCAN single point with band energies, 9 runs (12 atoms, 270 k-points, spin-polarised): from 86 s (bands at 309 k-points) to 2.4 min (bands at 902 k-points) on 16 vCPUs (AMD EPYC), summing to 17 min.", "BoltzTraP2, band interpolation and Boltzmann transport, 4 runs (12 atoms, 18 bands): from 5 s (122 irreducible k-points) to 35 s (2,354 irreducible k-points) on 4 vCPUs (AMD EPYC), summing to 53 s.", "Together these used 4.6 vCPU-hours."]}}